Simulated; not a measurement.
{"formula": "Ba4SrF10", "space_group": "I4/m", "property": "lattice thermal conductivity", "of": {"temperature_K": 600}, "method": {"name": "the phonons' Boltzmann equation with three-phonon, four-phonon and isotope scattering, and wave-like tunnelling between branches, on forces from r²SCAN", "program": "The DFT code, phono3py 4.13 and FourPhonon 1.3, with our own scripts for the force constants", "known_error": "In our tests near 300 K, some in PBEsol, crystals that were too anharmonic for this method or had imaginary modes came out at 0.3 to 4 times the measured value."}, "notes": ["Ba and Sr are ordered here on sites with like surroundings, over which a real sample may mix them at random. The conductivity is the ordered model's. Scattering by disorder is left out, so the disordered alloy's may be several times lower, above all where it mixes unlike masses.", "Wavevectors q are in the reciprocal axes of the conventional cell.", "The remaining notes are on the crystal's structure and ground state.", "The gap of a halide in r²SCAN is typically 25 to 35% too narrow, by our tests."], "caution": "Some of these results are doubtful; see the notes after them.", "structure": {"cell": {"a": 9.664, "c": 6.119}, "sites": [["Ba", "8h", 0.2024, 0.3991, 0], ["Sr", "2a", 0, 0, 0], ["F", "4d", 0, 0.5, 0.25], ["F", "16i", 0.0967, 0.1931, 0.2406]], "relaxed_in": "r²SCAN", "starting_structure": "a calculated one from the Alexandria database"}, "values": {"conductivity_W_per_m_K": null}, "ground_state": {"method": "r²SCAN", "program": "dft", "energy_above_hull_meV_per_atom": 8, "magnetic_order": "none"}, "notes_on_the_results": {"notes": ["The conductivity isn't settled, since in displacements as large as thermal motion's at 600 K the cubic forces are 33.0% of the harmonic ones, and we trust force constants of the lattice at rest only up to 30%. Its phonons' widths are on average 6.9% of their frequencies. The fitted force constants give no imaginary phonon.", "The solution itself came to 2.33 W/(m K), as a mean over directions. That and the figures below may be far off, and count as no values. In our tests, crystals that were too anharmonic mostly came out at 0.4 to 0.9 times their measured conductivities, but CuI at 4 times. The force constants were fitted to the forces in 92 randomly displaced supercells, with Born charges found by perturbation theory with r²SCAN.", "By direction, the solution came to 2.31 W/(m K) in the plane of a and b, and 2.36 along c.", "The heat capacity is 2.13 MJ/(m³ K). In displacements as large as classical thermal motion's, the cubic forces are 33% of the harmonic ones. The strongest bonds set that figure, which says little of a loosely held atom. Over all the modes, most of which carry little heat, the phonons' widths are on average 6.9% of their frequencies. Four-phonon collisions make 12% of the scattering of those that carry the heat.", "Half of the heat is carried by phonons below 43 cm⁻¹, and nine tenths below 105, in a spectrum that reaches 349. Half is carried by free paths of over 22 nm, in modes that hold 0.79% of the heat capacity. Half is carried by phonons that are faster than 2.3 km/s, and half by those that live longer than 8.4 ps. These medians follow whichever modes still carry the heat, so more scattering can raise them.", "By frequency, in steps of 20 cm⁻¹ from zero, the shares of the heat are 6, 36, 24, 16, 6, 3, 2, 1 and 1%, with 5% above 180. By branch, counted from the lowest at each wavevector, the first 6 carry 27, 21, 29, 5, 2 and 2%, and the other 39 together 14%.", "These are the 8 modes with the largest shares of the heat on this mesh of 450 wavevectors, each with its number of equivalent wavevectors, its frequency, speed and lifetime, and their joint share: branch 3 at q = (1/5, 0, 0), ×4, 31 cm⁻¹, 4.4 km/s, 27 ps, 7.0%; branch 1 at q = (1/5, 0, 1/9), ×8, 21 cm⁻¹, 2.3 km/s, 42 ps, 4.5%; branch 3 at q = (0, 0, 1/9), ×2, 27 cm⁻¹, 4.5 km/s, 41 ps, 4.4%; branch 3 at q = (1/5, 0, 1/9), ×8, 41 cm⁻¹, 4.4 km/s, 10 ps, 4.1%; branch 3 at q = (1/5, 1/5, 0), ×4, 43 cm⁻¹, 4.3 km/s, 12 ps, 2.4%; branch 1 at q = (1/5, 0, 0), ×4, 16 cm⁻¹, 2.3 km/s, 33 ps, 2.3%; branch 2 at q = (1/5, 0, 1/9), ×8, 21 cm⁻¹, 2.3 km/s, 20 ps, 2.3%; branch 1 at q = (1/5, 1/5, 1/9), ×8, 26 cm⁻¹, 2.2 km/s, 23 ps, 2.2%. The modes nearest Γ also stand for the longer waves that the mesh misses, so their shares, and those of the lowest frequencies, depend on the mesh.", "It would be 13% higher without four-phonon scattering, the same with one isotope of each element, and the same by relaxation times. Tunnelling between modes gives 17% of it, or 0.40 W/(m K), which is left out of the shares of the heat above. Our own correction for the longest sound waves, which phono3py's mesh samples poorly, gives 12% of the conductivity. In grains of 100 nm, whose walls scatter every phonon, it is 1.83 W/(m K), or 79% as much. That includes 0.40 W/(m K) of tunnelling, which was calculated again with the walls' scattering added to the modes' widths. Of the heat in those grains, tunnelling aside, half is carried below 52 cm⁻¹ and nine tenths below 123, and the lowest three branches carry 71%. Tunnelling isn't calculated again for the mean values without four-phonon scattering and with one isotope of each element, but is held at 0.40 W/(m K).", "By the fitted force constants, the lowest optical mode at Γ is 90 cm⁻¹, moving the atoms mostly perpendicular to c, with 95% of its kinetic energy on Ba; and the lowest mode of the waves that double the cell, at q = (1/2, 1/2, 0), is 53 cm⁻¹, moving the atoms mostly perpendicular to c, with 85% of its kinetic energy on Ba and 15% on F. A mode can be low because its atoms are heavy, so these shares needn't show which atom is held most loosely.", "At 600 K its phonons are strongly damped. Heat then also shifts their frequencies, which is left out, and can change the value by a third or more.", "A separate calculation of its harmonic spectrum, by frozen waves, found no imaginary mode at its own wavevectors."]}, "run_times": {"this_property": ["Drawing of randomly displaced supercells: 2 s on 4 vCPUs (AMD EPYC).", "r²SCAN single point, 90 runs: from 6 s (45 atoms, 2×2×2 k-mesh) to 20 s (75 atoms, 2×2×2 k-mesh) on 16 vCPUs (AMD EPYC), summing to 16 min.", "r²SCAN single point, 6 runs: from 12 s to 14 s (both of those: 45 atoms, 4 k-points) on 4 vCPUs (AMD EPYC), summing to 80 s.", "r²SCAN DFPT permittivity and Born charges with their ground state (15 atoms, 32 k-points, further k-points of its own for the field's response): 12 s on 16 vCPUs (AMD EPYC).", "phono3py and FourPhonon, phonon Boltzmann transport with three-phonon scattering and randomly sampled four-phonon processes, after a fit of force constants to given forces (15 atoms, 450 three-phonon q-points): 6.5 min on 16 vCPUs (AMD EPYC).", "Together these used 6.2 vCPU-hours."]}}